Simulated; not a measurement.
{"formula": "NiPt2Au", "space_group": "P4/mmm", "property": "Mössbauer parameters", "of": {"nucleus": "197Au"}, "method": {"name": "r²SCAN", "program": "dft", "known_error": "Those of linear gold(I) were 11 to 38% too small, and those of square-planar gold(III) up to 1.9 mm/s off, most of all where the measured one is near zero. These runs use the DFT code's usual PAW data, as the ground state did."}, "notes": ["The hyperfine field rests on the calculated magnetic order, leaves out its orbital and dipolar parts, which can be as large, and isn't given as a value. It has hardly been tested at this nucleus, and may be several times off.", "Spin–orbit coupling is left out, which can move the gradients at and beside Pt and Au. In our tests it moved some heavy elements' by next to nothing, and Bi's in Bi₂Se₃ by over half.", "The gradients are those of the magnetic state, whose order, uneven filling of the orbitals or slight distortion can give a site a gradient or an asymmetry that the structure's symmetry forbids.", "The remaining notes are on the crystal's structure and ground state.", "r²SCAN can give a metal moments that are too large, or that the real one lacks, and can choose the wrong order."], "values": {"sites": {"Au": {"isomer_shift_mm_per_s": null, "quadrupole_splitting_mm_per_s": 0.0, "Vzz_1e21_V_per_m2": 0.046, "asymmetry": 0, "Vzz_axis": "along c", "contact_hyperfine_field_T": null}}}, "structure": {"cell": {"a": 2.786, "c": 7.608}, "sites": [["Ni", "1a", 0, 0, 0], ["Pt", "2h", 0.5, 0.5, 0.2196], ["Au", "1b", 0, 0, 0.5]], "relaxed_in": "r²SCAN", "starting_structure": "a calculated one from the Alexandria database"}, "ground_state": {"method": "r²SCAN", "program": "dft", "energy_above_hull_meV_per_atom": 39, "magnetic_order": "ferromagnetic"}, "notes_on_the_results": {"notes": ["The parameters are for atoms at rest. Velocities are for the γ ray of 77.3 keV. The splitting has the sign of eQVzz, for the ground level's tabulated quadrupole moment Q of +547 mb (Stone, IAEA, INDC(NDS)-0833, 2021).", "At Au the isomer shift comes out as −0.37 mm/s.", "At Au the calculation gives a contact hyperfine field of −47.6 T, counted as positive along the crystal's net spin moment.", "By Löwdin's projections in the DFT code, Au's d orbitals hold 9.71 electrons, and dxy + dx²−y² − (dxz + dyz)/2 − dz² is +0.01, with z along the axis of Vzz. These counts move charge from anions to cations, so they compare only between sites with like neighbours, and to about 0.03 electron. A positive imbalance makes Vzz more positive, but uneven p orbitals, which aren't counted, often outweigh it.", "The isomer shift is against a source in Pt, from the density at the nucleus by a straight line that is fitted to the measured shifts of 12 sites. It misses those by nearly a fifth of their range, so the shift isn't given as a value."]}, "run_times": {"this_property": ["r²SCAN single point with electric field gradients (4 atoms, 16,820 k-points, spin-polarised): 92 s on 16 vCPUs (Intel Xeon).", "r²SCAN single point with electric field gradients on a coarser k-mesh as a check (4 atoms, 6,776 k-points, spin-polarised): 75 s on 4 vCPUs (Intel Xeon).", "r²SCAN single point (4 atoms, 3,468 k-points, spin-polarised): 2.2 min on 4 vCPUs (Intel Xeon).", "Together these used 39 vCPU-minutes."]}}